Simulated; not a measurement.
{"formula": "Na3MgMn2O6", "space_group": "P1", "property": "band gap", "method": {"name": "HSE06, without phonons or spin–orbit coupling", "program": "dft", "known_error": "In our tests on 44 magnetic insulators of 3d metals, HSE06 missed the measured gap, mostly an edge of absorption, by 0.7 eV on average, and was usually too wide."}, "notes": ["Whether the gap is direct is judged in the zone of the magnetic cell, which is twice as large as the crystal's primitive cell and folds its bands.", "The remaining notes are on the crystal's structure and ground state.", "r²SCAN+U can choose the wrong magnetic order, or give one to a crystal that really has none."], "values": {"band_gap_eV": 2.47, "gap_type": "indirect", "least_direct_gap_eV": 2.6, "sizes_of_the_largest_moments_within_atomic_spheres_μB": {"Mn": 3.36}}, "structure": {"cell": {"a": 5.139, "b": 5.145, "c": 5.557, "alpha": 72.52, "beta": 80.84, "gamma": 61.85}, "sites": [["Na", "1a", 0, 0, 0], ["Na", "1a", 0.3287, 0.3361, -0.0006], ["Na", "1a", 0.6676, 0.6698, 0.992], ["Mg", "1a", 0.9978, 0.5015, 0.4976], ["Mn", "1a", 0.3354, 0.8394, 0.4971], ["Mn", "1a", 0.669, 0.1745, 0.4967], ["O", "1a", 0.3526, 0.0903, 0.6939], ["O", "1a", 0.3565, 0.5578, 0.3074], ["O", "1a", 0.6513, 0.9216, 0.3022], ["O", "1a", 0.6746, 0.4008, 0.7063], ["O", "1a", 0.9681, 0.2506, 0.2865], ["O", "1a", 0.9918, 0.7971, 0.6859]], "relaxed_in": "r²SCAN+U (U = 1.7 eV on Mn)", "starting_structure": "a guess, made by putting other elements into another crystal's structure, and relaxing or resizing it with learned potentials"}, "ground_state": {"method": "r²SCAN+U", "program": "dft", "energy_above_hull_meV_per_atom": 0, "band_gap_eV": 1.14, "magnetic_order": "antiferromagnetic"}, "run_times": {"this_property": ["HSE06 single point with band energies (24 atoms, 32 k-points, bands at 4 k-points, spin-polarised): 60 s on 16 vCPUs (Intel Xeon)."]}}